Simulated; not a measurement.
{"formula": "Ba2YAlO5", "space_group": "P2_1/c", "property": "lattice thermal conductivity", "of": {"temperature_K": 600}, "method": {"name": "the phonons' Boltzmann equation with three-phonon, four-phonon and isotope scattering, and wave-like tunnelling between branches, on forces from r²SCAN", "program": "The DFT code, phono3py 4.13 and FourPhonon 1.3, with our own scripts for the force constants", "known_error": "In our test of r²SCAN near 300 K on 7 crystals with such strongly damped phonons, it was typically a factor of 1.4 from the measured value, and mostly too low."}, "notes": ["The crystal is taken as perfectly ordered, and any mixing of its elements on one kind of site, as in a solid solution, would usually lower the conductivity, and greatly if their masses differ widely.", "The conductivity is a mean over directions, for the perfect lattice as it is at 0 K, whether or not that survives to this temperature.", "The force constants were fitted to the forces in 70 randomly displaced supercells, with Born charges found by perturbation theory with r²SCAN.", "The strongest bonds set the cubic forces' share, which says little of a loosely held atom.", "The carriers' medians are weighted by the heat that each mode carries, and that of the free path needn't be the product of the other two. These medians follow whichever modes still carry the heat, so more scattering can raise them.", "Branches are counted from the lowest at each wavevector.", "The phonons' mesh has 147 wavevectors, and a listed mode's share of the heat is that of all its equivalent wavevectors together. The modes nearest Γ also stand for the longer waves that the mesh misses, so their shares, and those of the lowest frequencies, depend on the mesh. The four-phonon rates are sampled at random, so the lifetime and share of a mode that is scattered mostly that way can be far off.", "Tunnelling between branches is in the conductivity, and is left out of the shares of the heat and of the medians.", "An element's sites are numbered in the order in which the structure lists them.", "Wavevectors q are in the reciprocal axes of the conventional cell.", "The remaining notes are on the crystal's structure and ground state.", "The gap in r²SCAN is typically 20 to 30% too narrow, by our tests."], "caution": "Some of these results are doubtful; see the notes after them.", "values": {"conductivity_W_per_m_K": 1.3, "conductivity_by_axis_W_per_m_K": {"a": 1.2, "b": 1.4, "c": 1.1}, "principal_conductivities_W_per_m_K": [1.1, 1.3, 1.4], "isotopically_pure_conductivity_W_per_m_K": 1.3, "conductivity_in_100_nm_grains_W_per_m_K": 1.2, "conductivity_by_axis_within_one_100_nm_grain_W_per_m_K": {"a": 1.1, "b": 1.3, "c": 1.0}, "frequency_below_which_heat_is_carried_in_100_nm_grains_cm-1": {"50%": 49, "90%": 420}, "percent_of_heat_by_the_lowest_three_branches_in_100_nm_grains": 54, "lattice_thermal_diffusivity_mm2_per_s": 0.52, "isochoric_heat_capacity_MJ_per_m3_K": 2.42, "heat_carriers": {"median_free_path_nm": 8.9, "median_speed_km_per_s": 2.6, "median_lifetime_ps": 3.6, "percent_of_heat_capacity_that_carries_half_the_heat": 0.43}, "frequency_below_which_heat_is_carried_cm-1": {"50%": 44, "90%": 347}, "percent_of_heat_by_frequency_cm-1": {"0 to 100": 73, "100 to 200": 9, "200 to 300": 5, "300 to 400": 4, "400 to 500": 2, "500 to 600": 3, "over 600": 3}, "percent_of_heat_by_branch": {"1": 23, "2": 26, "3": 11, "4": 5, "5": 2, "6": 1, "7 to 108": 32}, "modes_that_carry_the_most_heat": [{"branch": 3, "at": "q = (1/7, 0, 0)", "equivalent_wavevectors": 2, "frequency_cm-1": 41, "speed_km_per_s": 5.3, "lifetime_ps": 8.2, "percent_of_heat": 5.5}, {"branch": 2, "at": "q = (0, 1/7, 0)", "equivalent_wavevectors": 2, "frequency_cm-1": 27, "speed_km_per_s": 3.2, "lifetime_ps": 13, "percent_of_heat": 3.7}, {"branch": 1, "at": "q = (1/7, 0, 0)", "equivalent_wavevectors": 2, "frequency_cm-1": 21, "speed_km_per_s": 2.9, "lifetime_ps": 20, "percent_of_heat": 3.7}, {"branch": 2, "at": "q = (1/7, 0, −1/3)", "equivalent_wavevectors": 2, "frequency_cm-1": 25, "speed_km_per_s": 2.9, "lifetime_ps": 14, "percent_of_heat": 3.3}, {"branch": 2, "at": "q = (1/7, 1/7, −1/3)", "equivalent_wavevectors": 4, "frequency_cm-1": 35, "speed_km_per_s": 2.9, "lifetime_ps": 7.8, "percent_of_heat": 2.9}, {"branch": 1, "at": "q = (0, 1/7, 0)", "equivalent_wavevectors": 2, "frequency_cm-1": 23, "speed_km_per_s": 2.7, "lifetime_ps": 14, "percent_of_heat": 2.9}, {"branch": 1, "at": "q = (0, 0, 1/3)", "equivalent_wavevectors": 2, "frequency_cm-1": 24, "speed_km_per_s": 2.8, "lifetime_ps": 12, "percent_of_heat": 2.7}, {"branch": 2, "at": "q = (0, 0, 1/3)", "equivalent_wavevectors": 2, "frequency_cm-1": 29, "speed_km_per_s": 3.0, "lifetime_ps": 10, "percent_of_heat": 2.6}], "heat_capacity_weighted_anharmonic_linewidth_percent_of_frequency": 7.7, "cubic_forces_at_classical_thermal_displacements_percent_of_harmonic": 21, "four_phonon_percent_of_heat_carrying_phonons_scattering": 20, "tunnelling_percent_of_conductivity": 46}, "structure": {"cell": {"a": 7.654, "b": 6.026, "c": 14.532, "beta": 120.25}, "sites": [["Ba", "4e", 0.1195, 0.2461, 0.1231], ["Ba", "4e", 0.3658, 0.7443, 0.3496], ["Y", "4e", 0.1397, 0.2494, 0.874], ["Al", "4e", 0.3365, 0.74, 0.082], ["O", "4e", 0.0185, 0.534, 0.7669], ["O", "4e", 0.172, 0.739, 0.6341], ["O", "4e", 0.2595, 0.5442, 0.4858], ["O", "4e", 0.2823, 0.0202, 0.516], ["O", "4e", 0.4008, 0.2398, 0.8292]], "relaxed_in": "r²SCAN", "starting_structure": "a guess, made by putting other elements into another crystal's structure, and relaxing or resizing it with learned potentials"}, "ground_state": {"method": "r²SCAN", "program": "dft", "energy_above_hull_meV_per_atom": 0, "magnetic_order": "none"}, "notes_on_the_results": {"notes": ["The direction of the lowest principal value lies 9° from c.", "The conductivity would be 15% higher without four-phonon scattering, and unchanged in the relaxation-time approximation.", "Our own correction for the longest sound waves, which phono3py's mesh samples poorly, gives 10% of the conductivity.", "The grains' walls are taken to scatter every phonon. The conductivity in grains includes 0.58 W/(m K) of tunnelling, which was calculated again with the walls' scattering added to the modes' widths. The values by axis within one grain include tunnelling.", "Tunnelling isn't calculated again for the mean values without four-phonon scattering and with one isotope of each element, but is held at 0.58 W/(m K).", "By the fitted force constants, the lowest optical mode at Γ is 44 cm⁻¹, with 77% of its kinetic energy on Ba (53% on Ba2 and 24% on Ba1) and 14% on O; and the lowest mode of the waves that double the cell, at q = (0, 0, 1/2), is 36 cm⁻¹, moving the atoms mostly along a, with 67% of its kinetic energy on Ba (37% on Ba2 and 30% on Ba1), 15% on O and 13% on Y. Under 40 cm⁻¹ the fit can be off by tens of cm⁻¹, and can hide a weak instability. A mode can be low because its atoms are heavy, so these shares needn't show which atom is held most loosely.", "At 600 K its phonons are strongly damped. Heat then also shifts their frequencies, which is left out, and can change the value by a third or more.", "A separate calculation of its harmonic spectrum, by frozen waves, found no imaginary mode at its own wavevectors."]}, "run_times": {"this_property": ["Drawing of randomly displaced supercells: 4 s on 4 vCPUs (AMD EPYC).", "r²SCAN single point, 74 runs: from 7 s (108 atoms, 2 k-points) to 2.5 min (180 atoms, 6 k-points) on 16 vCPUs, summing to 41 min.", "r²SCAN DFPT permittivity and Born charges with their ground state (36 atoms, 18 k-points, further k-points of its own for the field's response): 40 s on 16 vCPUs (AMD EPYC).", "phono3py and FourPhonon, phonon Boltzmann transport with three-phonon scattering and randomly sampled four-phonon processes, after a fit of force constants to given forces (36 atoms, 147 three-phonon q-points): 12 min on 16 vCPUs (AMD EPYC).", "Together these used 14 vCPU-hours."]}}